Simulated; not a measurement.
{"step": "Rh(acac)(cod)* → Rh(CH3C(O)CHC(CH2)O)(cod)* + H*", "covered_by": "Zn*, 25 in the cell, or 15.9 a nm²", "abbreviations": {"acac": "acetylacetonate, C5H7O2", "cod": "1,5-cyclooctadiene, C8H12"}, "face": "Rh(111)", "about": "Part of a network of reactions for the thermal atomic layer deposition of Rh on itself. The slab was cut from the crystal at rev-vdW-DF2's lattice (a = 3.811 Å), and is 6.6 Å thick, with its lowest 50% of atoms held. In rev-vdW-DF2's tests of this slab with Cl, CO and an adatom, a finer k-mesh than the energies' moved an energy of adsorption by up to 0.01 eV (0.6%), a wider cell (where the site was the same) by 0.04 eV (2.1%), and more held layers by 0.06 eV (3.0%), where the percentages are of those energies' mean size. The clean slab has no moment in rev-vdW-DF2, but r²SCAN+rVV10 has a magnetic state that is 3 meV an atom lower, which isn't used.", "method": "Plane-wave PAW DFT in our DFT code. rev-vdW-DF2 made the structures and vibrations, from starts that learned potentials proposed, and r²SCAN+rVV10, optB88-vdW and RPBE are single points on those structures. optB88-vdW is close kin to rev-vdW-DF2, so their agreement shows little. RPBE has no dispersion, so it binds large fragments too weakly, to the slab and to each other. A star marks what is adsorbed. Energies are electronic, with no zero-point energy unless they say so. PET-MAD ran with D3 dispersion. The slab is Rh100, with its lowest 50 atoms held, in a cell of 1.57 nm² by 27.5 Å, with a dipole correction. Its k-mesh is 2×2 shifted for structures and 3×3 for energies, which are extrapolated from a Gaussian smearing of 0.2 eV. Each energy had a search for lower electronic states. rev-vdW-DF2's also tested for a magnet, and the other methods have spin only where it found one. In a bond or a structure the slab's atoms are marked (s) and the layer's (l), and z is from the slab's highest atom under the layer alone. Atoms count as bonded within 1.22 times the sum of their covalent radii plus 0.1 Å, and hollows of different stacking aren't told apart. Wavenumbers are with the slab held still, so by the reduced mass the stretch of a bond to one of its atoms is too low, by up to about half where that atom is much the lighter. The layer is held still too, so the stretch of a heavy atom's bond to one of its light atoms can be several times too low. The layer serves as the surface. Its atoms stay near their places in the lowest arrangement found in which all touch the slab, and none of the slab's moves by over about 1.8 Å. Each energy is taken against that layer alone. Whatever the equation names is added to the whole layer. Whether such a layer would form, or last at a process's temperature, isn't tested here. Each reactant and product is at its lowest found, in a cell of its own with the whole layer.", "the_layer_alone_in_rev-vdW-DF2": {"copies_by_their_bonds": {"Zn to 3 Rh": 25}, "contacts_of_bonding_length_between_copies": {"Zn–Zn": 75}}, "search": "The learned potential PET-MAD began 18 scans and 40 guesses with the bonds half made, and refined the lowest. DFT tried 3 of its lowest paths, and a lower one may exist. Moves between sites are taken to be faster than the step.", "known_errors": ["Against 15 barriers of small molecules on Ru, Rh, Ir and NiAl, derived from measurements (three are those of functionals that match molecular beams, one of them RPBE), the mean absolute error was 0.41 eV (46% of the mean size) in rev-vdW-DF2, 0.50 (55%) in r²SCAN+rVV10, 0.35 (39%) in optB88-vdW and 0.16 (18%) in RPBE. On average rev-vdW-DF2 put the 7 from the gas 0.56 eV (77%) too low, the 5 splittings on the surface 0.29 eV (31%) too low and the 3 recombinations 0.28 eV (22%) too high. In rev-vdW-DF2, 29 differences between them of over 0.2 eV (0.87 on average) were 58% off, and 86% had the right sign. So rev-vdW-DF2 missed our pass mark (0.2 eV and 25%, with differences under 50% off and 85% right in sign). RPBE met it. Trends between faces are barely tested. No measured case had a halogen, a precursor or a large ligand, or was on Mo or a silicide.", "In all 26 whole reactions that were checked against tabulated enthalpies (of metal halides, carbonyls and RuO₄), all four methods put the way from the gaseous precursor to the film too far uphill, by a mean 1.6 to 1.9 eV a molecule (47% to 57% of the mean size). Their spread doesn't show this error, and how it's shared among the steps is unknown.", "That check is of clean faces. Among spectators only two values were checked, water's binding among O on Ru and CO's barrier to burning among O on Rh (with 0.44 of a layer, against the measured 0.5), and the mean absolute error was 0.18 eV (20% of the mean size) in rev-vdW-DF2, 0.33 (37%) in r²SCAN+rVV10, 0.18 (21%) in optB88-vdW and 0.27 (30%) in RPBE. These are too few for a pass.", "A lower arrangement may exist. A fragment that is no step's reactant has seldom had such a start.", "Of 161 random states and tops on covered faces, a search twice as long from another seed found one lower by over 0.1 eV for 29 (18%), by 1.12 eV at most, and only a higher one for 25. It found one for 1 of the 2 that had none.", "In 14 random cases with no spin in the narrower cells, VASP's r²SCAN+rVV10 gave the saddles' heights over their two ends within 0.008 eV of this program's on average (1.0% of their mean size), and 0.04 eV at worst."], "outcome": "The top is a saddle that was converged on DFT's forces, with a negative curvature along its mode. DFT relaxations from its two sides gave the structures before and after it. Those could stop at 0.05 eV/Å, so either may be a shelf and no true minimum.", "top_above_the_reactants_eV": {"covered": {"rev-vdW-DF2": 1.37, "r²SCAN+rVV10": 1.16, "optB88-vdW": 1.38, "RPBE": 2.43, "range": "1.27 eV, 80% of their mean size (0.22 eV without RPBE)"}, "clean": {"rev-vdW-DF2": 0.44, "r²SCAN+rVV10": 0.38, "optB88-vdW": 0.55, "RPBE": 0.55}}, "top_above_the_free_molecule_eV": {"covered": {"rev-vdW-DF2": 0.54, "r²SCAN+rVV10": 0.12, "optB88-vdW": 0.3, "RPBE": 2.95, "range": "2.83 eV, 290% of their mean size (0.42 eV without RPBE)", "signs": "agree"}, "clean": {"rev-vdW-DF2": -2.24, "r²SCAN+rVV10": -2.99, "optB88-vdW": -2.2, "RPBE": 1.06}}, "rise_of_the_top_from_the_clean_face_eV": {"rev-vdW-DF2": 2.79, "r²SCAN+rVV10": 3.11, "optB88-vdW": 2.49, "RPBE": 1.89, "range": "1.22 eV, 47% of their mean size (0.62 eV without RPBE)", "signs": "agree"}, "rates": {"about": "By transition-state theory, at kT/h over the highest in free energy of the top and the two sides, with no tunnelling, diffusion or count of equivalent paths. Where two fragments meet, a constant is per site, and is to be multiplied by both coverages. The adsorbate's atoms vibrate harmonically on a rigid slab, with imaginary modes and those under 50 cm⁻¹ raised to that, which understates the entropy of what is loosely bound. They leave out the layer's own vibrations and the entropy of its arrangements. The products apart have no energy here, so no rise to them is counted.", "°C": [200, 300, 400], "forward": {"rev-vdW-DF2_zero_point_change_to_the_top_eV": -0.21, "rev-vdW-DF2_prefactor_over_the_top_at_300_°C_per_s": "5.9e+11", "log10_rate_constant_per_s": {"rev-vdW-DF2": [-0.7, 1.6, 3.1], "r²SCAN+rVV10": [1.6, 3.4, 4.7], "optB88-vdW": [-0.7, 1.5, 3.1], "RPBE": [-11.9, -7.8, -4.8], "range": [13.5, 11.2, 9.5], "range_without_RPBE": [2.3, 1.9, 1.6]}}, "from_the_gas": {"about": "Of an ideal gas that is trapped at every collision, and then either leaves or takes this step, on 15 sites a nm².", "collisions_per_site_and_s_at_10_Pa": [4600.0, 4200.0, 3800.0], "log10_chance_per_collision": {"rev-vdW-DF2": [-10.4, -9.6, -9.0], "r²SCAN+rVV10": [-5.9, -5.9, -5.8], "optB88-vdW": [-7.8, -7.4, -7.1], "RPBE": [-36.1, -30.8, -27.0], "range": [30.2, 24.9, 21.2], "range_without_RPBE": [4.5, 3.7, 3.2]}}}, "in_rev-vdW-DF2": {"apart": {"Rh(acac)(cod)*": "no bond to the slab"}, "along_the_path": {"before": {"eV_against_the_top_on_the_structures_mesh": -1.34, "parting_C11–H13_Å": 1.1, "bonded": "no bond to the slab"}, "top": {"eV_against_the_top_on_the_structures_mesh": 0.0, "parting_C11–H13_Å": 2.01, "bonded": "Rh to 1 Zn; O to 1 Zn (×2); H to 1 Zn"}, "after": {"eV_against_the_top_on_the_structures_mesh": -0.44, "parting_C11–H13_Å": 3.17, "bonded": "Rh to 1 Zn; O to 1 Zn (×2); C to 1 Zn; H to 2 Zn"}}, "at_the_top": {"bonds_to_the_slab_Å": {"Rh1–Zn(l)": [2.87], "O7–Zn(l)": [2.09], "H13–Zn(l)": [1.61], "O15–Zn(l)": [2.08]}, "own_bonds_Å": {"C2–C6": 1.5, "Rh1–O7": 2.14, "C6–O7": 1.35, "C6–C8": 1.37, "C8–C10": 1.45, "C10–C11": 1.36, "Rh1–O15": 2.12, "C10–O15": 1.36, "Rh1–C16": 2.14, "Rh1–C18": 2.11, "C16–C18": 1.41, "C18–C20": 1.52, "C20–C23": 1.54, "Rh1–C26": 2.1, "C23–C26": 1.51, "Rh1–C28": 2.16, "C26–C28": 1.41, "C28–C30": 1.52, "C16–C33": 1.51, "C30–C33": 1.54}, "bader_charge_e": -0.8, "bader_charges_e": {"Rh1": 0.59, "C2": 0.02, "C6": 0.55, "O7": -1.13, "C8": -0.07, "C10": 0.55, "C11": -0.06, "O15": -1.11, "C16": -0.08, "C18": -0.07, "C20": 0.05, "C23": 0.05, "C26": -0.07, "C28": -0.09, "C30": 0.04, "C33": 0.04}, "work_function_eV": {"the_layer_alone": 4.65, "with_it": 3.79}, "wavenumbers_cm-1": "158i 28 37 48 61 72 76 94 106 136 158 165 181 184 215 233 243 245 266 301 323 337 355 372 376 408 417 449 482 501 505 547 562 641 668 682 685 729 770 777 788 803 816 820 855 863 873 877 919 951 955 964 967 986 996 1000 1003 1054 1075 1135 1141 1161 1170 1199 1215 1228 1257 1273 1274 1285 1308 1318 1347 1348 1349 1359 1393 1401 1409 1416 1420 1434 1457 1458 1475 1525 1580 2885 2895 2901 2908 2927 2950 2952 2955 2959 2987 2991 2998 3014 3023 3029 3067 3083 3162", "structure_Å": "Rh1 0.00 0.00 4.95; C2 -1.69 -3.73 5.45; H3 -2.63 -4.03 5.93; H4 -1.47 -4.42 4.62; H5 -0.86 -3.85 6.17; C6 -1.72 -2.31 4.98; O7 -0.63 -1.93 4.28; C8 -2.76 -1.47 5.31; H9 -3.57 -1.90 5.90; C10 -2.85 -0.05 5.07; C11 -3.91 0.69 5.52; H12 -4.69 0.23 6.12; H13 -4.82 0.58 3.73; H14 -3.93 1.77 5.37; O15 -1.93 0.56 4.28; C16 0.52 2.00 5.50; H17 -0.05 2.68 4.85; C18 -0.19 1.37 6.55; H19 -1.27 1.55 6.61; C20 0.48 0.88 7.82; H21 -0.20 1.05 8.67; H22 1.38 1.48 8.02; C23 0.83 -0.61 7.72; H24 1.63 -0.88 8.44; H25 -0.06 -1.21 8.01; C26 1.22 -1.03 6.32; H27 1.09 -2.09 6.10; C28 2.08 -0.31 5.46; H29 2.54 -0.90 4.66; C30 2.82 0.96 5.83; H31 3.76 1.00 5.24; H32 3.12 0.92 6.88; C33 2.00 2.24 5.55; H34 2.24 3.03 6.28; H35 2.31 2.65 4.57; Zn(l) 0.71 0.43 2.20; Zn(l) -0.68 -1.99 2.19; Zn(l) -4.82 0.39 2.14; Zn(l) -2.07 0.42 2.21"}}, "notes": ["Rh(acac)(cod)* is bound differently on the clean face (Rh to 2 Rh; C to 1 Rh (×3); O to 1 Rh (×2)), so the two faces' values are of unlike states.", "Rh(acac)(cod)* is taken as it lands from the gas, with no full bond from its Rh to the slab. A form with one may be much lower, and may be the one in which it lands on another face.", "In RPBE the reactant lies above the free molecule at this structure, so barriers and rates from that state mean little there."], "run_times": ["a search for a fragment's layers with the learned potential PET-MAD (133 atoms): 1,267 s on 16 vCPUs (AMD EPYC).", "anneals by molecular dynamics, and relaxations with a learned potential, and not DFT (125 atoms): 46 s on one shared H100.", "relaxations with a learned potential, and not DFT (125 atoms): 1 s on one shared H100.", "rev-vdW-DF2 relaxation of a slab in our DFT code, 2 runs (125 atoms): 81 to 326 s each on 16 vCPUs (AMD EPYC, Intel Xeon).", "rev-vdW-DF2 single point on a slab in our DFT code, with a search for lower electronic states, 2 runs (125 atoms): 76 to 1,371 s each on 16 vCPUs (AMD EPYC, Intel Xeon).", "a search for a fragment's poses with the learned potential PET-MAD (160 atoms): 2,868 s on 16 vCPUs (Intel Xeon).", "a search for a step's saddles with the learned potential PET-MAD (160 atoms): 3,202 s on 16 vCPUs (Intel Xeon).", "rev-vdW-DF2 search for a saddle and its ends in our DFT code, with the learned potential PET-MAD choosing the steps (160 atoms): 12,286 s on 16 vCPUs (Intel Xeon).", "a run of our DFT code that needed more memory, 2 runs (125 to 160 atoms): 767 to 769 s each on 16 vCPUs (Intel Xeon).", "rev-vdW-DF2 single point on a slab in our DFT code, with a search for lower electronic states, 2 runs (125 to 160 atoms): 651 to 688 s each on 32 vCPUs (AMD EPYC).", "r²SCAN+rVV10 single point on a slab in our DFT code, with a search for lower electronic states, 2 runs (125 to 160 atoms): 414 to 512 s each on 16 vCPUs (AMD EPYC).", "optB88-vdW single point on a slab in our DFT code, with a search for lower electronic states, 2 runs (125 to 160 atoms): 171 to 239 s each on 16 vCPUs (AMD EPYC, Intel Xeon).", "RPBE single point on a slab in our DFT code, with a search for lower electronic states, 2 runs (125 to 160 atoms): 95 to 167 s each on 16 vCPUs (AMD EPYC).", "rev-vdW-DF2 force constants of an adsorbate by finite differences in our DFT code, 6 runs (160 atoms): 1,594 to 4,237 s each on 16 vCPUs (AMD EPYC, Intel Xeon)."]}